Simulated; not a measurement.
{"property": "capture of carriers at a defect's level", "host": "α-Al₂O₃", "formula": "Al2O3", "space_group": "R-3c", "defect": "Bi on a site of Al", "symbol": "Bi_Al", "level": "(-1/-2)", "series": ["Capture at the levels of Bi_Al in α-Al₂O₃", "Capture at the (-1/-2) level of Bi_Al in α-Al₂O₃, alone and with a neighbouring defect", "Capture at the (-1/-2) level of defects on a site of Al in α-Al₂O₃", "Capture at the (-1/-2) level of Bi on a cation's site, in several hosts"], "method": "Every value is calculated by DFT, and not measured, in our plane-wave PAW DFT code. Each is under its method's name: the screened hybrid HSE06; DD-r²SCAN, which is r²SCAN with a share of 1/ε∞ = 0.322 of unscreened exact exchange; the middle-range hybrid HISS; or plain r²SCAN, whose gap is too narrow. The cell has 190 sites, on r²SCAN's lattice, with one mean-value k-point and smooth cutoffs centred on 510 eV (HSE06 and HISS) and 540 eV (DD-r²SCAN and r²SCAN). Each charge's start came from a search of many sites, shapes and spins in r²SCAN and HSE06. HSE06 relaxed those starts. To find two states that a downhill path joins, one charge's structure is then given the other charge and relaxed. Each method relaxed both states at those spins, and followed each along the line through the minima, with closed shells kept unpolarised. Lower electronic states were searched for at both minima's structures, and not at the other points. The points take a looser SCF tolerance than the default, which moved a test's energy by under 0.2 meV. Where the carrier leaves its orbital on the defect, the difference of the two curves is extended as a straight line. Levels have Kumagai and Oba's correction (Phys. Rev. B 89, 195205), and count from that method's own band edges. The ions beyond the cell are added, as a second vibration that a point charge displaces, to the relaxation energies, Huang–Rhys factors, light, barriers and cross-sections. Cross-sections follow Alkauskas, Yan and Van de Walle (Phys. Rev. B 90, 075202), on each method's anharmonic curves. All take HSE06's electron–phonon coupling with the bands within 26 meV of the edge, uncorrected for the cell's charge, and a point charge's Sommerfeld factor at HSE06's harmonic mean mass. That analysis is by our own code. There is no spin–orbit coupling, dispersion term, vibrational entropy or narrowing of the gap by vibrations.", "lab_check": {"result": "This kind missed most of the marks that were set before it was compared with measurements. Only its levels passed. The figures are HSE06's, mostly for Si, Ge and GaN, and no gate oxide or silicon nitride was checked.", "levels": "Passed in HSE06 and DD-r²SCAN, and missed in the other two. 55 of 57 were found, and missed by 0.13 eV on average (10% of the gap), and by up to 0.67. DD-r²SCAN's missed by 0.13, HISS's by 0.18 and r²SCAN's by 0.28. Differences within a host missed by 0.14 eV, which is 90% of their mean size, though those over 0.2 eV had the right sign in 93% of pairs. The only three in oxides (Ga₂O₃ and ZnO) were all about 0.4 eV too shallow (34 to 71% of their depth). HSE06's gaps of GaN and AlN are 8% too narrow, and the other hybrids' 5 to 16% too wide. Oxides' gaps may be further off.", "relaxation_energies": "Missed. 20 were too large by 0.17 eV on average (53% of the measured mean), as an offset and not a factor, and the other hybrids' were larger still. In GaN about 0.07 eV of that comes from how the measured ones are defined. Changes within a host were good to 28%, and those over 0.1 eV had the right sign in 96% of pairs. Ten phonon energies were 37% too low, largely as they leave out the ions beyond the cell.", "light": "Missed. All 16 energies were too low, by 0.45 eV on average (17%; DD-r²SCAN's missed by 12% and HISS's by 11%) and by up to 1.3 in ZnO, though changes over 0.2 eV within a host all had the right sign. Ten widths in GaN were within 11% on average, but their order was unreliable.", "cross_sections": "Missed badly. 30 of 44 got a value. The 16 that release under three times their relaxation energy were off by a median factor of 10, and by up to 10⁵. The other 14 were off by a median factor of about 6,000, and by up to 10¹⁰ or more, nearly all too low, as were all 7 at attractive centres.", "barriers": "Missed. The cross-sections' own had a value for only 11, which missed by 0.02 eV on average, or as much as their size. Of the 16 classical barriers on the curves, 8 were under 0.1 eV, and the rest were 0.12 to 2.3 eV. So a high barrier or a small cross-section here doesn't show that the real capture is slow."}, "known_error": "A random sample, of 69 levels of 25 defects, was repeated in HSE06 in a cell about twice as large, at one k-point. In gaps over 2 eV the levels moved by 0.3% of the gap on average, the relaxation energies by 1.5% of their mean and the barriers by 5% of theirs. In narrower gaps those were 1.3%, 7% and 27%, the last mostly in a few cases. Cross-sections typically moved under twofold, but at worst by over 10⁵ (in Ge). By the later, fuller set of those repeats, about one in nine distances between the minima, and one in seven Huang–Rhys factors, moved by 10% or more. Searching 26 crossings in all coordinates changed their barriers by about 20% of their mean, and lowered 5 by over 0.1 eV. In a small cell, VASP's HSE06 repeated 172 sums of the two relaxation energies to 0.3% of their mean in the wider gaps, and to 0.5% in the narrower. In one more it ended in another electronic state, and was 55% higher. A barrier that rests on an extended curve is rough. Searching 47 defects again, with three times the random moves, found a state that was over 0.1 eV lower at 5 of their 154 stable charges (3%), all in oxides.", "definitions": "Q is the mass-weighted distance along the straight line from the higher charge's minimum (x = 0) to the lower's (x = 1). A charge's relaxation energy is its energy at the other's structure above its own minimum. Its phonon energy is from the cell's curvature along Q about that minimum, and its Huang–Rhys factor counts the phonons in its relaxation. A barrier on the curves is the least classical energy at which the two states meet, with the carrier at its band's edge. Tunnelling or a crossing off the line can make a real activation energy far lower, and a repulsive centre's field adds to it. Marcus's is (released − λ)²/4λ, for the mean relaxation energy λ, where the two are within twofold. A capture is inverted if it releases more than the final charge's relaxation energy. Light's energies are vertical ones, between the level and that band's edge. They're given where they lie in the gap and both charges keep the carrier on the defect, and don't show that it glows. A width is at half height, for a Gaussian. It takes one vibration along the line for all those in the cell, and so is narrower than they would give wherever soft and stiff ones both take part. A cross-section is for direct capture by many phonons alone, into one final structure, and is the coefficient over √(3kT/m), with the density-of-states mass. It leaves out capture through excited or hydrogen-like states, other vibrations, Auger capture and light, so a real one can be far larger. The carrier is taken to be in its band, though many oxides trap holes by themselves. A host's atom between the sites, with an empty site beside it, has sometimes just swung aside by about 1 Å, with its bonds whole. A small v is a vacancy.", "band_gap_eV": {"HSE06": 8.11, "DD-r²SCAN": 10.15, "HISS": 9.45, "r²SCAN": 7.15}, "level_above_valence_band_eV": {"HSE06": 7.23, "DD-r²SCAN": 8.4, "HISS": 7.94, "r²SCAN": 6.55}, "distance_between_the_minima_u½Å": {"HSE06": 2.78, "DD-r²SCAN": 2.83, "HISS": 2.84, "r²SCAN": 2.76}, "longest_move_of_an_atom_Å": {"HSE06": 0.26, "DD-r²SCAN": 0.27, "HISS": 0.27, "r²SCAN": 0.26}, "part_of_each_relaxation_energy_from_ions_beyond_the_cell_eV": 0.39, "states": [{"charge": -1, "net_spin_μB": 1, "structure_in_HSE06": "One Bi lies 0.60 Å from a 6-fold site of Al, with 6 O at 2.14 to 2.60 Å.", "relaxation_energy_eV": {"HSE06": 1.56, "DD-r²SCAN": 1.63, "HISS": 1.66, "r²SCAN": 1.53}, "phonon_energy_meV": {"HSE06": 36, "DD-r²SCAN": 37, "HISS": 37, "r²SCAN": 36}, "Huang_Rhys_factor": {"HSE06": 36.0, "DD-r²SCAN": 37.0, "HISS": 38.0, "r²SCAN": 35.0}}, {"charge": -2, "net_spin_μB": 0, "structure_in_HSE06": "One Bi lies 0.74 Å from a 6-fold site of Al, with 6 O at 2.15 to 2.77 Å.", "relaxation_energy_eV": {"HSE06": 1.45, "DD-r²SCAN": 1.55, "HISS": 1.56, "r²SCAN": 1.4}, "phonon_energy_meV": {"HSE06": 37, "DD-r²SCAN": 38, "HISS": 38, "r²SCAN": 38}, "Huang_Rhys_factor": {"HSE06": 32.0, "DD-r²SCAN": 34.0, "HISS": 34.0, "r²SCAN": 30.0}}], "electron_capture": {"reaction": "Bi_Al(-1) + e⁻ → Bi_Al(-2)", "centre": "repulsive", "energy_released_eV": {"HSE06": 0.89, "DD-r²SCAN": 1.74, "HISS": 1.51, "r²SCAN": 0.6}, "barrier_on_the_curves_eV": {"HSE06": 0.06, "DD-r²SCAN": 0.01, "HISS": 0.0}, "Marcus's_barrier_eV": {"HSE06": 0.06, "DD-r²SCAN": 0.0, "HISS": 0.0, "r²SCAN": 0.13}, "emitted_light_eV": {"DD-r²SCAN": 0.19}, "absorbed_light_that_frees_the_carrier_eV": {"HSE06": 2.45, "DD-r²SCAN": 3.38, "HISS": 3.17, "r²SCAN": 2.13}, "direct_multiphonon_cross_section_at_300_K_cm²": {"HSE06": 1.8e-18, "DD-r²SCAN": 1.3e-17, "HISS": 1.4e-17, "r²SCAN": 1.3e-19}, "its_range_among_the_hybrids_in_decades": 0.9, "in_HSE06": {"coupling_eV_per_u½Å": 0.013, "coupling_taken_at": "Bi_Al(-2)", "Sommerfeld_factor_at_300_K": 0.011, "coefficient_at_300_K_cm³_per_s": 3.4e-11, "cross_section_cm²": {"150 K": 3.4e-19, "450 K": 4.1e-18}, "its_activation_energy_near_300_K_eV": 0.06}}, "hole_capture": {"reaction": "Bi_Al(-2) + h⁺ → Bi_Al(-1)", "centre": "attractive", "energy_released_eV": {"HSE06": 7.23, "DD-r²SCAN": 8.4, "HISS": 7.94, "r²SCAN": 6.55}, "barrier_on_the_curves_eV": {"HSE06": "over 2.5", "DD-r²SCAN": "over 2.5", "HISS": "over 2.5", "r²SCAN": "over 2.5"}, "Marcus's_barrier_eV": {"HSE06": "over 2.5", "DD-r²SCAN": "over 2.5", "HISS": "over 2.5", "r²SCAN": "over 2.5"}, "emitted_light_eV": {"HSE06": 5.67, "DD-r²SCAN": 6.77, "HISS": 6.28, "r²SCAN": 5.02}, "its_width_at_0_K_eV": {"HSE06": 0.68, "DD-r²SCAN": 0.69, "HISS": 0.69, "r²SCAN": 0.67}, "absorbed_light_that_frees_the_carrier_eV": {"DD-r²SCAN": 9.96}, "doubts_on_the_cross_section": "In HSE06 the capture releases over three times its relaxation energy, where one vibration gives far too little, and other routes usually take over. An attractive centre often captures much faster through its hydrogen-like states.", "direct_multiphonon_cross_section_at_300_K_cm²": {"HSE06": "under 1e-24", "DD-r²SCAN": "under 1e-24", "HISS": "under 1e-24", "r²SCAN": "under 1e-24"}, "in_HSE06": {"coupling_eV_per_u½Å": 0.014, "coupling_taken_at": "Bi_Al(-1)", "Sommerfeld_factor_at_300_K": 31.0}}, "agreement_between_methods": {"the_level_lies": {"in the gap's upper half": "HSE06, DD-r²SCAN, HISS and r²SCAN"}, "the_lower_barrier_on_the_curves_is": {"the electron's": "HSE06, DD-r²SCAN, HISS and r²SCAN"}, "the_electron's_capture_is": {"not inverted": "HSE06, HISS and r²SCAN", "inverted": "DD-r²SCAN"}, "the_hole's_capture_is": {"inverted": "HSE06, DD-r²SCAN, HISS and r²SCAN"}, "range_of_λ_among_the_hybrids_as_percent_of_its_mean": 7}, "atoms_in_HSE06": {"orbital_that_takes_the_carrier": "By Löwdin's projections at x = 0.5 and one k-point, which can make like atoms differ, it has 61% on Bi1 (mostly p) and 6% on Al1 (mostly p), and 1% on the half of the atoms that is furthest from the defect.", "bonds_and_near_distances_that_change_most_Å_from_-1_to_-2": ["Al1–O8 1.995 → 2.178", "O9–Al1 1.995 → 2.178", "Al1–O10 1.995 → 2.178", "O5–Bi1 2.604 → 2.774", "O4–Bi1 2.604 → 2.774", "O6–Bi1 2.604 → 2.774"], "columns": "atom | place at x = 0, in Å from the defect's middle | move to x = 1, in Å | moments at x = 0 and 1, in μB | Bader charges likewise", "nearest_atoms": ["Bi1 | 0.00 0.00 0.00 | 0.00 0.00 0.14 | 0.51 0.00 | 1.42 0.77", "O1 | 2.12 -0.11 0.26 | 0.03 0.00 0.01 | 0.02 0.00 | -1.64 -1.64", "O2 | -1.15 -1.78 0.26 | -0.01 -0.02 0.01 | 0.02 0.00 | -1.64 -1.64", "O3 | -0.96 1.89 0.26 | -0.01 0.02 0.01 | 0.02 0.00 | -1.64 -1.64", "O4 | 0.74 1.41 -2.06 | 0.01 0.02 -0.06 | 0.05 0.00 | -1.69 -1.71", "O5 | 0.85 -1.34 -2.06 | 0.01 -0.02 -0.06 | 0.05 0.00 | -1.69 -1.71", "O6 | -1.59 -0.06 -2.06 | -0.02 0.00 -0.06 | 0.05 0.00 | -1.69 -1.71", "O7 | 0.94 1.42 2.41 | 0.06 0.11 0.05 | 0.04 0.00 | -1.74 -1.75", "Al1 | 0.00 0.00 3.20 | 0.00 0.00 -0.26 | 0.04 0.00 | 2.58 2.52", "O8 | -0.73 -1.26 4.56 | -0.01 -0.01 -0.01 | 0.00 0.00 | -1.73 -1.72", "O9 | -0.72 1.26 4.56 | 0.00 0.01 -0.01 | 0.00 0.00 | -1.73 -1.72", "O10 | 1.46 -0.01 4.56 | 0.01 -0.01 -0.01 | 0.00 0.00 | -1.73 -1.72"]}, "curves_in_HSE06": {"columns": "x | Q in u½Å | the cell's energy in eV above its own minimum, of Bi_Al(-1) | of Bi_Al(-2). Brackets mark a point that the curve leaves out, as one charge's electrons are changing their state there or before it, and a dash one that wasn't obtained.", "points": ["-1.39 | -3.86 | 2.560 | –", "-1.03 | -2.88 | 1.410 | (3.309)", "-0.69 | -1.93 | 0.613 | (2.510)", "-0.35 | -0.97 | 0.148 | 1.764", "0.00 | 0.00 | 0.000 | 1.057", "0.25 | 0.70 | 0.075 | 0.623", "0.50 | 1.39 | 0.293 | 0.290", "0.75 | 2.09 | 0.654 | 0.076", "1.00 | 2.78 | 1.162 | 0.000", "1.34 | 3.74 | 2.120 | 0.163", "1.65 | 4.60 | 3.256 | 0.627", "1.95 | 5.43 | 4.647 | 1.429", "2.24 | 6.25 | 6.357 | 2.634"]}, "host_crystal": {"primitive_cell_Å": ["-4.7596 0.0000 0.0000", "2.3798 -4.1219 0.0000", "-2.3798 1.3740 4.3321"], "supercell_matrix": [[-2, -3, -1], [0, 2, -1], [3, 0, -1]], "nearest_image_Å": 12.7, "means_over_directions_in_r²SCAN": {"optical_permittivity": 3.1, "static_permittivity": 10.1, "mean_longitudinal_optical_phonon_meV": 108}, "masses_of_one_band_and_valley_in_HSE06": {"electron": {"density_of_states": 0.38, "harmonic_mean": 0.38}, "hole": {"density_of_states": 2.1, "harmonic_mean": 0.9}}}, "run_times": ["HSE06 relaxation and search for lower electronic states in our DFT code, 3 runs (190 atoms): 17 to 25 s each on one H100.", "HSE06 in our DFT code: both charges' relaxations, the points of both curves, and the searches for lower electronic states (190 atoms): 132 s on one H100.", "HSE06 relaxation of the perfect supercell, and band edges in the primitive cell, in our DFT code (190 atoms): 22 s on one H200.", "HSE06 electron–phonon couplings with the band edges in our DFT code (190 atoms): 102 s on one H100.", "DD-r²SCAN in our DFT code: both charges' relaxations, the points of both curves, and the searches for lower electronic states (190 atoms): 195 s on one H100.", "DD-r²SCAN relaxation of the perfect supercell, and band edges in the primitive cell, in our DFT code (190 atoms): 14 s on one H200.", "HISS in our DFT code: both charges' relaxations, the points of both curves, and the searches for lower electronic states (190 atoms): 197 s on one H100.", "HISS relaxation of the perfect supercell, and band edges in the primitive cell, in our DFT code (190 atoms): 28 s on one H200.", "r²SCAN in our DFT code: both charges' relaxations, the points of both curves, and the searches for lower electronic states (190 atoms): 685 s on 32 vCPUs (AMD EPYC 9755).", "r²SCAN relaxation of the perfect supercell, and band edges in the primitive cell, in our DFT code (190 atoms): 12 s on 32 vCPUs (AMD EPYC)."]}